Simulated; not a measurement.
{"formula": "Sc3NbPd12", "space_group": "P4/mmm", "property": "relaxed structure and formation energy", "method": {"name": "r²SCAN", "program": "dft", "known_error": "On alloys and other crystals with few anions or none in our tests, it missed measured formation enthalpies by 0.05 eV per atom and volumes by 1.5% on average. Its competing phases and elements may have used any of our builds. Put on one zero, their energies agreed within 0.13 meV per atom in nine of ten, but about one magnetic run in fifty ended in another state."}, "notes": ["A learned potential took the relaxation's first steps, and DFT finished it. No distortion of lower symmetry was looked for, except any that an order of spins or orbitals brings, so the crystal may be unstable against one.", "The hull is built from a list of measured and predicted phases of these elements, in the same method. Most of those were relaxed by a learned potential and then loosely by DFT, which in a few left the potential's cell as it was.", "In our tests the cohesive energies of 22 transition metals missed by 0.4 eV per atom on average, and a compound carries its elements' errors in proportion.", "The states at the Fermi level are averaged over about 0.1 eV.", "A label such as Sc1 counts that element's sites, in the structure's order.", "The formation energy is relative to hcp Sc (ferromagnetic in r²SCAN, unlike the real metal; the moments lower that metal by about 40 meV per Sc atom), bcc Nb and fcc Pd (ferromagnetic in r²SCAN, unlike the real metal; the moments lower that metal by about 10 meV per Pd atom).", "Our list of phases has no other structure of this formula, so none was compared."], "structure": {"cell": {"a": 3.958, "c": 15.899}, "sites": [["Sc", "1a", 0, 0, 0], ["Sc", "2g", 0, 0, 0.2468], ["Nb", "1b", 0, 0, 0.5], ["Pd", "1c", 0.5, 0.5, 0], ["Pd", "1d", 0.5, 0.5, 0.5], ["Pd", "2h", 0.5, 0.5, 0.2534], ["Pd", "4i", 0, 0.5, 0.1264], ["Pd", "4i", 0, 0.5, 0.3801]], "relaxed_in": "r²SCAN", "before_relaxation": {"source": "a calculated one from the Alexandria database", "space_group": "P4/mmm", "cell": {"a": 4.001, "c": 15.986}, "sites": [["Sc", "1a", 0, 0, 0], ["Sc", "2g", 0, 0, 0.2467], ["Nb", "1b", 0, 0, 0.5], ["Pd", "1c", 0.5, 0.5, 0], ["Pd", "1d", 0.5, 0.5, 0.5], ["Pd", "2h", 0.5, 0.5, 0.253], ["Pd", "4i", 0, 0.5, 0.1262], ["Pd", "4i", 0, 0.5, 0.3797]]}}, "values": {"formation_energy_eV_per_atom": -0.779, "energy_above_hull_meV_per_atom": 0, "cohesive_energy_eV_per_atom": 5.01, "band_gap_eV": 0.0, "states_at_fermi_level_per_eV_per_atom": 0.26, "unenhanced_sommerfeld_coefficient_mJ_per_K2_per_mol_of_atoms": 0.62, "density_g_per_cm3": 10.03, "volume_Å3_per_atom": 15.57, "magnetic_order": "none", "dimensions_of_bonding": 3, "is_polar": false, "nearest_neighbours_Å": {"Nb–Pd": 2.75, "Pd–Pd": 2.75, "Sc–Pd": 2.75}, "neighbours": {"Sc1 and Sc2": "12 Pd at 2.75 to 2.90 Å [cuboctahedron]", "Nb": "12 Pd (8 at 2.75 and 4 at 2.80 Å) [cuboctahedron]", "Pd1, Pd3 and Pd4": "4 Sc at 2.75 to 2.82 Å and 8 Pd at 2.80 to 2.83 Å [cuboctahedron]", "Pd2": "8 Pd at 2.75 Å and 4 Nb at 2.80 Å [cuboctahedron]", "Pd5": "2 Nb at 2.75 Å, 8 Pd (2 at 2.75, 4 at 2.80 and 2 at 2.82 Å) and 2 Sc at 2.90 Å [cuboctahedron]"}, "shortest_distances_of_other_pairs_Å": {"Sc–Sc": 3.92, "Nb–Nb": 3.96}, "lowest_mixture_of_other_formulas": [{"formula": "Sc2NbPd9", "space_group": "P4/mmm", "share_of_atoms": 0.75, "formation_energy_eV_per_atom": -0.749, "structure_is_from": "Alexandria"}, {"formula": "ScPd3", "space_group": "Pm-3m", "share_of_atoms": 0.25, "formation_energy_eV_per_atom": -0.867, "structure_is_from": "the Materials Project"}], "energy_above_that_mixture_meV_per_atom": 0}, "notes_on_the_results": {"notes": ["The relaxed crystal is itself among the listed phases, one from Alexandria.", "No lower state came from starting with parallel or opposed spins."]}, "run_times": {"relaxation_and_ground_state": ["The learned potential PET-MAD, first guess at the structure, which DFT may not use (16 atoms): 16 s on 4 vCPUs (AMD EPYC).", "r²SCAN single point, 5 runs (16 atoms): from 12 s (243 k-points, light settings) to 15 s (32 k-points, spin-polarised) on 4 vCPUs, summing to 66 s.", "r²SCAN single point, 7 runs: from 7 s (16 atoms, 243 k-points, spin-polarised, light settings) to 33 s (32 atoms, 128 k-points, spin-polarised, light settings) on 16 vCPUs (AMD EPYC), summing to 1.9 min.", "r²SCAN relaxation (16 atoms, 196 k-points, 5 steps): 8 s on 16 vCPUs (AMD EPYC).", "r²SCAN single point with band energies (16 atoms, 196 k-points, bands at 111 k-points): 21 s on 16 vCPUs (AMD EPYC).", "Together these used 44 vCPU-minutes."]}}